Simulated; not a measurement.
{"formula": "TlInI2", "space_group": "Amm2", "property": "band gap", "method": {"name": "HSE06, without phonons or spin–orbit coupling, but for the values that name the coupling", "program": "our DFT code", "known_error": "In our tests on ten halides of Tl or Pb, HSE06 without spin–orbit coupling missed the measured gap by 0.3 eV on average, either way."}, "notes": ["HSE06's band edges were sought on its k-mesh, at points where the ground state's bands lie at or near their edges, and where its own levels pointed to a narrower gap. So a place that symmetry doesn't fix is usually taken from those bands, and is only rough.", "The change that spin–orbit coupling makes to the gap is from HSE06 made self-consistent with it.", "In our tests on five halides of Tl or Pb, HSE06's gap with the coupling was 0.4 to 1.0 eV narrower than the measured one.", "Coordinates of k are in the reciprocal axes of the conventional cell."], "values": {"band_gap_eV": 1.96, "gap_type": "direct", "valence_top_at": "near k = (0.36, 0, 1)", "conduction_bottom_at": "near k = (0.36, 0, 1)", "least_direct_gap_eV": 1.96, "band_gap_with_spin_orbit_eV": 1.55, "least_direct_gap_with_spin_orbit_eV": 1.55}, "structure": {"cell": {"a": 4.897, "b": 4.741, "c": 12.842}, "sites": [["Tl", "2a", 0, 0, 0], ["In", "2b", 0.5, 0, 0.2032], ["I", "2a", 0, 0, 0.7331], ["I", "2b", 0.5, 0, 0.445]], "relaxed_in": "r²SCAN+rVV10", "starting_structure": "a guess, made by putting other elements into another crystal's structure, and relaxing or resizing it with learned potentials"}, "ground_state": {"method": "r²SCAN+rVV10", "program": "our DFT code", "energy_above_hull_meV_per_atom": 0, "band_gap_eV": 1.75, "band_gap_with_spin_orbit_eV": 1.34, "magnetic_order": "none"}, "notes_on_the_results": {"notes": ["The remaining notes are on the crystal's structure and ground state.", "An estimate puts this formula's other structure higher. It rests on a stored DFT result in VASP's r²SCAN+rVV10, shifted by a fit to the scale of our DFT code's r²SCAN+rVV10. Only the shift depends on a structure that a learned potential relaxed."]}, "run_times": {"this_property": ["Our DFT code, HSE06 single point with band energies, 2 runs (4 atoms): 8 s (36 k-points, bands at 1 k-point) and 17 s (75 k-points, bands at 9 k-points) on 16 vCPUs (AMD EPYC).", "Our DFT code, HSE06+SOC single point with band energies (4 atoms, 36 k-points, bands at 1 k-point): 34 s on 16 vCPUs (AMD EPYC).", "Together these used 16 vCPU-minutes."]}}